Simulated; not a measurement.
{"formula": "HfV2", "space_group": "Fd-3m", "property": "sound speeds, the Debye temperature, and rough estimates of the thermal conductivity", "method": {"name": "Christoffel's equation for sound, starting from the crystal as relaxed in vdW-DF2", "program": "VASP 6.6.1", "in_general": "The elastic constants, from strained cells in the ground state's own method, give the speeds and the Debye temperature. Cahill's model gives the conductivity of a glass, and Slack's formula a rough one for the crystal, with no scattering calculated and the anharmonicity guessed from Poisson's ratio. In our test on 51 measured crystals, with r²SCAN's elastic constants, Slack's was typically off by a factor of 2.6, either way. The ground state's own program gives the stresses. Our own scripts fit the elastic constants to them, and apply the published formulas."}, "caution": "Some of these results are doubtful; see the notes after them.", "structure": {"origin_choice": 2, "cell": {"a": 7.43}, "sites": [["Hf", "8a", 0.125, 0.125, 0.125], ["V", "16d", 0.5, 0.5, 0.5]], "relaxed_in": "vdW-DF2", "starting_structure": "a measured one from the Crystallography Open Database"}, "values": {"longitudinal_sound_speed_of_a_polycrystal_in_km/s": null, "shear_sound_speed_of_a_polycrystal_in_km/s": null, "Debye_mean_of_the_sound_speeds_in_km/s": null, "highest_sound_speed_in_any_direction_in_km/s": null, "lowest_sound_speed_in_any_direction_in_km/s": null, "acoustic_impedance_of_a_polycrystal_in_MRayl": null, "Debye_temperature_from_the_elastic_constants_in_K": null, "least_lattice_thermal_conductivity_at_300_K_by_Cahill's_model_in_W/(m_K)": null, "lattice_thermal_conductivity_at_300_K_by_Slack's_formula_in_W/(m_K)": null}, "notes_on_the_results": {"notes": ["Sound, from the elastic constants by VASP's vdW-DF2: there are no speeds to give.", "Elastic constants in GPa (atoms relaxed under strains of about 2%): C₁₁ = 133, C₁₂ = 137, C₄₄ = 0.1.", "The crystal is mechanically unstable, and has no moduli: a strain in the proportions ε₁ = ε₂ = −0.5, ε₃ = 1 lowers its energy. That strain's stiffness is so near zero that a small error could reverse this."]}, "run_times": {"this_calculation": ["The learned potential PET-OMat, finite-difference Hessian to precondition DFT's relaxation, 2 runs (6 atoms): 10 s each on 4 vCPUs (Intel Xeon).", "VASP, vdW-DF2 relaxation in a fixed cell for the elastic constants, 2 runs (6 atoms, 13×13×13 k-mesh, 2 steps): 8.3 to 8.4 min each on 16 vCPUs (AMD EPYC).", "Together these used 4.5 vCPU-hours."]}}